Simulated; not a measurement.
{"formula": "Mg3Cd", "space_group": "P6_3/mmc", "property": "the elastic constants, and the bulk, shear and Young's moduli, in HSE06", "method": {"name": "small strains in HSE06, starting from the crystal as relaxed in HSE06", "program": "dft", "run_in": "HSE06", "as_run": ["The DFT code strained the relaxed crystal in HSE06. Its stresses are corrected for a coarse k-mesh by runs of r²SCAN. r²SCAN has next to no gap there, so that correction is rough."], "in_general": "The crystal is relaxed in HSE06, with D3 dispersion if its ground state is in HSE06+D3 or has layers, chains or molecules, and strained slightly along each independent direction, in its magnetic order. Each cell's atoms are relaxed on a coarse k-mesh, and r²SCAN's change of stress on a fine one corrects for that, except in magnetic, correlated or nearly gapless insulators. The moduli are Hill's means at 0 K. The DFT code relaxes the crystal and each strained cell's atoms, and gives the stresses. Our own scripts combine them and fit the constants.", "caveats": ["Those differ slightly, which adds to the error of any difference between the runs, and can by itself fail a check."]}, "caution": "Some of these results are doubtful; see the notes after them.", "values": {"bulk_modulus_in_HSE06_in_GPa": 41, "shear_modulus_in_HSE06_in_GPa": 24, "Young's_modulus_in_HSE06_in_GPa": 61}, "structure": {"cell": {"a": 6.285, "c": 5.12}, "sites": [["Mg", "6h", 0.8319, 0.6638, 0.25], ["Cd", "2c", "1/3", "2/3", 0.25]], "relaxed_in": "HSE06", "starting_structure": "a calculated one from the Materials Project"}, "notes_on_the_results": {"notes": ["The DFT code strained the relaxed crystal in HSE06. Its stresses are corrected for a coarse k-mesh by runs of r²SCAN. r²SCAN has next to no gap there, so that correction is rough.", "Elastic constants in GPa (atoms relaxed under strains of about 2%, x along a and y in the plane of a and b): C₁₁ = 74.3, C₁₂ = 29.7, C₁₃ = 23.0, C₃₃ = 72.6, C₄₄ = 25.9.", "A polycrystal, by Hill's mean: bulk modulus 41.4 GPa, shear modulus 24.4 GPa, Young's modulus 61.2 GPa, Poisson's ratio 0.25.", "With 150 k-points on the coarse mesh in place of 80, the bulk and shear moduli are 41.0 and 21.3 GPa, and single strains' stiffnesses move by up to 21%.", "Held at the hybrid's lattice and not its own, and with its atoms relaxed, r²SCAN gives a bulk modulus of 41.1 GPa and a shear modulus of 23.2 GPa."], "on_the_method": {"caveats": ["With 150 k-points on the coarse mesh in place of 80, the bulk and shear moduli are 41.0 and 21.3 GPa, and single strains' stiffnesses move by up to 21%."]}}, "run_times": {"this_calculation": ["r²SCAN relaxation in a fixed cell for the elastic constants, 5 runs (8 atoms, 1,573 k-points): from 12 s (3 steps) to 1.7 min (4 steps) on 16 vCPUs, summing to 3.3 min.", "HSE06 relaxation in a fixed cell for the elastic constants, 4 runs (8 atoms, 80 k-points): from 28 s to 3.1 min (both of those: 2 steps) on 16 vCPUs, summing to 6.2 min.", "r²SCAN single point for the elastic constants, 8 runs (8 atoms): from 5 s (80 k-points) to 8 s (150 k-points) on 4 vCPUs (AMD EPYC), summing to 48 s.", "r²SCAN single point for the elastic constants, 2 runs (8 atoms, 1,573 k-points): 12 to 13 s each on 4 vCPUs (AMD EPYC).", "r²SCAN single point for the elastic constants, 2 runs (8 atoms, 1,573 k-points): 12 to 19 s each on 16 vCPUs (AMD EPYC).", "HSE06 single point for the elastic constants, 4 runs (8 atoms, 150 k-points): 39 s to 2.2 min each on 16 vCPUs, summing to 5.1 min.", "Together these used 4.1 vCPU-hours."]}}